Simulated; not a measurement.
{"formula": "Cs2CaYbAs2", "space_group": "P-4m2", "property": "plasma frequency and Fermi velocity", "method": {"name": "r²SCAN+rVV10", "program": "The DFT code and BoltzTraP2 26.3.1", "known_error": "In our tests on 28 metals, its plasma frequencies missed the measured ones by 13% in the median and were mostly too high, most of all in the magnets Fe and FeSn, at 1.7 and 2.6 times the measured."}, "notes": ["BoltzTraP2 interpolated the bands from 250 irreducible k-points. The sums over the Fermi surface are at 300 K, without spin–orbit coupling. The plasma frequency is Drude's, unscreened. All electrons are taken to have one mean free path λ, which isn't calculated. Correlations that make electrons heavier are left out.", "r²SCAN+rVV10 puts ytterbium's filled 4f states too high, so the real crystal may be a semiconductor, with no Fermi surface.", "The remaining notes are on the crystal's structure and ground state.", "r²SCAN binds trivalent Yb too weakly, by about 0.6 eV for each Yb atom beyond its usual error, and divalent YbCl₂ by 0.4, in our tests against measurement."], "caution": "Some of these results are doubtful; see the notes after them.", "structure": {"cell": {"a": 5.116, "c": 8.222}, "sites": [["Cs", "2g", 0, 0.5, 0.3747], ["Ca", "1a", 0, 0, 0], ["Yb", "1b", 0.5, 0.5, 0], ["As", "2g", 0, 0.5, 0.8237]], "relaxed_in": "r²SCAN+rVV10", "starting_structure": "a calculated one from the Open Quantum Materials Database"}, "values": {"plasma_frequency_eV": 0.45, "rms_fermi_velocity_1e5_m_per_s": 1.43, "resistivity_times_mean_free_path_1e-16_ohm_m2": 658, "lowest_plasma_frequency_eV": 0.33, "highest_plasma_frequency_eV": 0.5, "resistivity_times_mean_free_path_along_best_axis_1e-16_ohm_m2": 549, "resistivity_times_mean_free_path_along_worst_axis_1e-16_ohm_m2": null}, "ground_state": {"method": "r²SCAN+rVV10", "program": "dft", "energy_above_hull_meV_per_atom": 6, "magnetic_order": "none"}, "notes_on_the_results": {"notes": ["The plasma frequency is 0.50 eV in the ab plane and 0.33 along c, with a root mean square of 0.45. On their own k-mesh, these sums have 0.14 states per eV and atom at the Fermi level.", "The resistivity times λ is 549 × 10⁻¹⁶ Ω m² in the ab plane and 1100 along c, with a harmonic mean of 658. A product of over 999 isn't given as a value, since it is only rough, and the k-mesh's noise can make it far too low.", "In this method it has few carriers, whose number rests on a slight overlap of the bands, so these figures are only rough.", "The remaining notes are on the crystal's structure and ground state.", "r²SCAN puts ytterbium's filled 4f states too high, which often closes a gap. In that functional the crystal's electrons nearly fill whole bands, so the real one may well be a semiconductor.", "Spin–orbit coupling takes the ground state's density of states at the Fermi level from 0.22 to 6.60 per eV per atom. So large a change may come from a sharp peak, and is then unreliable."]}, "run_times": {"this_property": ["r²SCAN+rVV10 single point with band energies (6 atoms, 192 k-points, bands at 50 k-points): 26 s on 4 vCPUs (Intel Xeon).", "r²SCAN+rVV10 single point with band energies, 4 runs (6 atoms, 192 k-points): from 10 s to 18 s (both of those: bands at 320 k-points) on 16 vCPUs, summing to 56 s.", "BoltzTraP2, band interpolation and Boltzmann transport, 3 runs (6 atoms, 9 bands): from 4 s (250 irreducible k-points) to 6 s (105 irreducible k-points) on 4 vCPUs (Intel Xeon), summing to 15 s.", "Together these used 18 vCPU-minutes."]}}